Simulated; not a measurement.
{"formula": "LaScCu3", "space_group": "Cmcm", "property": "optical response and colour of a metal", "method": {"name": "r²SCAN", "program": "dft", "known_error": "In our tests on 21 metals, its reflectance near 633 nm missed the measured one by 4 percentage points in the median, but by 19 to 28 in copper, TiN and AuAl₂, and in an earlier test by 38 in VN."}, "notes": ["The spectrum is that of independent particles, without local fields or spin–orbit coupling. The free electrons' damping isn't calculated, but taken as 0.1 eV. The transitions between bands are smeared by 0.1 eV, and their lifetimes, which would smooth peaks and dips, are left out.", "A reflectance is a flat surface's at normal incidence, and the colour is that of its mirror reflection in daylight. They and ε are means over polarisations. The film is free-standing and has that mean ε, and the sunlight is AM1.5G. The sphere is far smaller than the wavelength, and a value for a range is a mean over photon energy. The dip is the lowest clear local minimum from 390 to 750 nm, and its place is only rough.", "r²SCAN puts the filled d bands of Cu too high, so any transitions from them begin too low, in a true metal by some tenths of an eV. r²SCAN misplaces the f levels of La, so the transitions from or to them are unreliable.", "The lowest plasmon is taken as the first energy at which ε₁ rises through zero with an ε₂ under 2, or under 5 if that zero is sharp. The strongest peak of energy loss can lie far higher. Over 8 eV ε₁ often grazes zero, so the plasmon can be many eV wide, and another zero could have counted. Its energy hasn't been tested against measurement."], "structure": {"cell": {"a": 3.658, "b": 25.139, "c": 4.215}, "sites": [["La", "4c", 0, 0.0768, 0.25], ["Sc", "4c", 0, 0.7907, 0.25], ["Cu", "4c", 0, 0.3722, 0.25], ["Cu", "4c", 0, 0.4736, 0.25], ["Cu", "4c", 0, 0.6821, 0.25]], "relaxed_in": "r²SCAN", "starting_structure": "a calculated one from the Alexandria database"}, "values": {"unscreened_plasma_energy_of_free_electrons_eV": 3.77, "least_unscreened_plasma_energy_over_polarisations_eV": 3.05, "polarisation_of_plasmon_and_onset": "along c", "lowest_plasmon_eV": 12.26, "interband_onset_eV": null, "reflectance_percent": {"450 nm": 39, "550 nm": 60, "633 nm": 71, "650 nm": 72}, "permittivity_at_633_nm": {"ε1": -11, "ε2": 9.9}, "dip_in_reflectance": {"wavelength_nm": 450, "reflectance_percent": 39}, "interband_ε2": {"0.5 eV": 103, "0.75 eV": 64, "1 eV": 49, "1.25 eV": 35, "1.5 eV": 20, "2 eV": 9.1, "3 eV": 9.6, "5 eV": 5.0}, "plasmonic_quality_−ε1/ε2_at_633_nm": 1.1, "colour_CIELAB": {"L*": 81, "a*": 5, "b*": 20, "C*": 20}, "sunlight_absorbed_by_an_opaque_piece_percent": 33, "daylight_through_a_10_nm_film_percent": 45, "width_of_hyperbolic_range_eV": 0.0, "absorption_of_a_small_sphere_in_water_um2_per_um3": {"400 to 700 nm": 27, "700 to 1350 nm": 3.7}, "mean_interband_ε2_from_800_to_2500_nm": 50}, "ground_state": {"method": "r²SCAN", "program": "dft", "energy_above_hull_meV_per_atom": 49, "magnetic_order": "none"}, "notes_on_the_results": {"notes": ["The free electrons' plasma energy is 3.77 eV (3.7 along a, 3.0 along b and 4.4 along c). The plasmon is given for light polarised along c, where the crystal conducts best. That polarisation's ε₁ first rises through zero at 5.12 eV, but with an ε₂ of 4.4 that is too damped to count as a plasmon. With such a loss a zero counts only if its width is under a fifth of its energy, and this one's width is 2.41 eV. The lowest zero that is sharp, or has little loss, is the plasmon at 12.26 eV.", "Up to 8 eV, the mean ε₂ of the transitions between bands has a local peak of 10 at 3.2 eV. For light polarised along c, the ε₂ of the transitions between bands is already over 1 at 0.3 eV, the lowest energy that is looked at, so no onset is given. A clear window, in which it stays under 1 just above the plasmon, is looked for only where the plasmon lies under 5 eV.", "At 633 nm, by axis, ε is −9.8 + 12i along a, −13 + 8.2i along b and −11 + 9.2i along c. Depending on the polarisation, it reflects 66% along a, 77% along b and 70% along c, a contrast of 11 points.", "Between 0.5 and 5 eV, a small sphere of it in water absorbs with its most prominent peak at 2.40 eV, where its cross-section for each volume is 38 μm² per μm³ and ε is −4.4 + 5.8i for the polarisation that absorbs most. By 5 eV that cross-section has risen further, to 83. The sphere's plasmon needs ε₁ near −3.5 and a small ε₂.", "From 2.62 eV to 3.46 eV, ε₁ is negative for one polarisation and positive for another, and that is the widest of several such stretches. But to count as hyperbolic it has to be larger in size than ε₂ in both, and no such range is 0.05 eV wide. Within that stretch it comes nearest at 2.73 eV, where ε is 1.3 + 7.9i along a, −1.2 + 7.1i along b and −0.33 + 9.6i along c."]}, "run_times": {"this_property": ["r²SCAN single point with independent-particle optics (10 atoms, 400 k-points, 173 bands, k·p interpolation between the k-points): 3.1 min on 4 vCPUs (AMD EPYC)."]}}